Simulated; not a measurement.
{"formula": "Cu2O(SeO3)", "space_group": "P2_1/c", "property": "infrared spectrum", "method": {"name": "r²SCAN, from the harmonic vibrations at Γ and the Born charges, with those charges from Berry phases, and with the electronic permittivity in HSE06", "program": "dft", "known_error": "In our tests of r²SCAN on 200 measured infrared and Raman lines of 41 crystals, half of the frequencies were within 1.6% and nine in ten within 7%, soft ones worst, but no intensity was compared with a measurement; none of those tests was on a magnet."}, "notes": ["In our tests HSE06's electronic permittivity was 5% below the measured one in MnO, and 7 to 25% below PBEsol+U's in four oxides.", "By symmetry, the optical modes are 18Ag + 18Bg, seen in Raman spectra alone; and 23Au + 22Bu, seen in infrared spectra alone.", "Only a few kinds of bond are examined in naming a mode's motion, so it may also stretch others.", "The lines are at their harmonic, transverse frequencies. Stability away from Γ wasn't calculated. Intensities are areas, averaged over directions and for a mole of the formula as it's written. A relative one has the largest as 100, and is null where symmetry forbids the line. Brackets give the direction of the field that is absorbed. Only the main shares of the kinetic energy are given.", "The remaining notes are on the crystal's structure and ground state.", "r²SCAN can choose the wrong magnetic order, or give one to a crystal that really has none."], "caution": "The crystal's structure or ground state is in some doubt; see the notes after the results.", "values": {"infrared_active_lines": 45, "strongest_line_cm-1": 721, "its_intensity_km_per_mol": 541, "total_intensity_km_per_mol": 2917, "highest_polar_longitudinal_frequency_cm-1": 814, "lines": [{"frequency_cm-1": 63, "symmetry": "Au (∥ b)", "relative_intensity": 0, "raman_active": false, "kinetic_energy": "Se 40%, Cu 33%, O 27%", "motion": "shifts SeO₃ groups"}, {"frequency_cm-1": 75, "symmetry": "Bg", "relative_intensity": null, "raman_active": true, "kinetic_energy": "Se 51%, O 27%, Cu 22%", "motion": "shifts SeO₃ groups"}, {"frequency_cm-1": 76, "symmetry": "Bu (⊥ b)", "relative_intensity": 0, "raman_active": false, "kinetic_energy": "Se 40%, Cu 37%, O 23%"}, {"frequency_cm-1": 98, "symmetry": "Bu (⊥ b)", "relative_intensity": 0, "raman_active": false, "kinetic_energy": "Cu 70%, O 20%"}, {"frequency_cm-1": 99, "symmetry": "Ag", "relative_intensity": null, "raman_active": true, "kinetic_energy": "Cu 43%, O 40%, Se 17%"}, {"frequency_cm-1": 110, "symmetry": "Bg", "relative_intensity": null, "raman_active": true, "kinetic_energy": "Cu 65%, O 29%"}, {"frequency_cm-1": 110, "symmetry": "Au (∥ b)", "relative_intensity": 0, "raman_active": false, "kinetic_energy": "Cu 81%"}, {"frequency_cm-1": 113, "symmetry": "Ag", "relative_intensity": null, "raman_active": true, "kinetic_energy": "Cu 37%, O 33%, Se 30%"}, {"frequency_cm-1": 118, "symmetry": "Au (∥ b)", "relative_intensity": 0, "raman_active": false, "kinetic_energy": "Cu 41%, Se 30%, O 29%"}, {"frequency_cm-1": 122, "symmetry": "Au (∥ b)", "relative_intensity": 0, "raman_active": false, "kinetic_energy": "Cu 70%, O 22%"}, {"frequency_cm-1": 126, "symmetry": "Ag", "relative_intensity": null, "raman_active": true, "kinetic_energy": "Cu 78%"}, {"frequency_cm-1": 131, "symmetry": "Ag", "relative_intensity": null, "raman_active": true, "kinetic_energy": "O 51%, Se 35%"}, {"frequency_cm-1": 137, "symmetry": "Au (∥ b)", "relative_intensity": 0, "raman_active": false, "kinetic_energy": "Cu 64%, Se 19%, O 17%"}, {"frequency_cm-1": 137, "symmetry": "Bu (⊥ b)", "relative_intensity": 0, "raman_active": false, "kinetic_energy": "Cu 66%, Se 19%, O 15%"}, {"frequency_cm-1": 146, "symmetry": "Bg", "relative_intensity": null, "raman_active": true, "kinetic_energy": "Se 50%, O 31%, Cu 19%", "motion": "shifts SeO₃ groups"}, {"frequency_cm-1": 148, "symmetry": "Au (∥ b)", "relative_intensity": 0, "raman_active": false, "kinetic_energy": "Cu 85%"}, {"frequency_cm-1": 149, "symmetry": "Bu (⊥ b)", "relative_intensity": 0, "raman_active": false, "kinetic_energy": "Cu 67%, Se 24%"}, {"frequency_cm-1": 155, "symmetry": "Bg", "relative_intensity": null, "raman_active": true, "kinetic_energy": "O 62%, Cu 21%, Se 17%"}, {"frequency_cm-1": 162, "symmetry": "Ag", "relative_intensity": null, "raman_active": true, "kinetic_energy": "Se 60%, O 35%", "motion": "shifts SeO₃ groups"}, {"frequency_cm-1": 165, "symmetry": "Au (∥ b)", "relative_intensity": 0, "raman_active": false, "kinetic_energy": "Cu 56%, O 31%"}, {"frequency_cm-1": 167, "symmetry": "Bu (⊥ b)", "relative_intensity": 10, "raman_active": false, "kinetic_energy": "Cu 58%, O 40%"}, {"frequency_cm-1": 184, "symmetry": "Bu (⊥ b)", "relative_intensity": 4, "raman_active": false, "kinetic_energy": "Cu 64%, O 30%"}, {"frequency_cm-1": 187, "symmetry": "Au (∥ b)", "relative_intensity": 0, "raman_active": false, "kinetic_energy": "Cu 68%, O 21%"}, {"frequency_cm-1": 187, "symmetry": "Bg", "relative_intensity": null, "raman_active": true, "kinetic_energy": "Se 61%, O 24%, Cu 15%", "motion": "shifts SeO₃ groups"}, {"frequency_cm-1": 194, "symmetry": "Ag", "relative_intensity": null, "raman_active": true, "kinetic_energy": "Cu 69%, O 17%"}, {"frequency_cm-1": 195, "symmetry": "Bu (⊥ b)", "relative_intensity": 2, "raman_active": false, "kinetic_energy": "Cu 77%, O 18%"}, {"frequency_cm-1": 199, "symmetry": "Au (∥ b)", "relative_intensity": 0, "raman_active": false, "kinetic_energy": "Cu 55%, O 33%"}, {"frequency_cm-1": 203, "symmetry": "Bu (⊥ b)", "relative_intensity": 4, "raman_active": false, "kinetic_energy": "Cu 48%, O 46%"}, {"frequency_cm-1": 208, "symmetry": "Au (∥ b)", "relative_intensity": 0, "raman_active": false, "kinetic_energy": "O 53%, Cu 33%"}, {"frequency_cm-1": 233, "symmetry": "Ag", "relative_intensity": null, "raman_active": true, "kinetic_energy": "Se 55%, O 26%, Cu 19%", "motion": "shifts SeO₃ groups"}, {"frequency_cm-1": 235, "symmetry": "Bu (⊥ b)", "relative_intensity": 7, "raman_active": false, "kinetic_energy": "Cu 48%, O 38%"}, {"frequency_cm-1": 235, "symmetry": "Bg", "relative_intensity": null, "raman_active": true, "kinetic_energy": "Cu 62%, O 19%, Se 18%"}, {"frequency_cm-1": 248, "symmetry": "Au (∥ b)", "relative_intensity": 0, "raman_active": false, "kinetic_energy": "Cu 87%"}, {"frequency_cm-1": 282, "symmetry": "Au (∥ b)", "relative_intensity": 8, "raman_active": false, "kinetic_energy": "Cu 50%, Se 25%, O 25%"}, {"frequency_cm-1": 287, "symmetry": "Bg", "relative_intensity": null, "raman_active": true, "kinetic_energy": "Cu 47%, O 35%, Se 18%"}, {"frequency_cm-1": 299, "symmetry": "Bu (⊥ b)", "relative_intensity": 0, "raman_active": false, "kinetic_energy": "Cu 58%, O 23%, Se 19%"}, {"frequency_cm-1": 302, "symmetry": "Bu (⊥ b)", "relative_intensity": 2, "raman_active": false, "kinetic_energy": "Cu 71%, O 20%"}, {"frequency_cm-1": 309, "symmetry": "Ag", "relative_intensity": null, "raman_active": true, "kinetic_energy": "O 89%", "motion": "turns SeO₃ groups"}, {"frequency_cm-1": 311, "symmetry": "Bg", "relative_intensity": null, "raman_active": true, "kinetic_energy": "O 89%", "motion": "turns SeO₃ groups"}, {"frequency_cm-1": 314, "symmetry": "Au (∥ b)", "relative_intensity": 0, "raman_active": false, "kinetic_energy": "O 65%, Cu 19%, Se 16%", "motion": "bends SeO₃ groups"}, {"frequency_cm-1": 324, "symmetry": "Ag", "relative_intensity": null, "raman_active": true, "kinetic_energy": "O 86%", "motion": "bends SeO₃ groups"}, {"frequency_cm-1": 334, "symmetry": "Bg", "relative_intensity": null, "raman_active": true, "kinetic_energy": "O 83%"}, {"frequency_cm-1": 341, "symmetry": "Bu (⊥ b)", "relative_intensity": 8, "raman_active": false, "kinetic_energy": "Cu 48%, O 39%", "motion": "stretches Cu–O"}, {"frequency_cm-1": 356, "symmetry": "Au (∥ b)", "relative_intensity": 4, "raman_active": false, "kinetic_energy": "O 55%, Cu 24%, Se 21%"}, {"frequency_cm-1": 362, "symmetry": "Bu (⊥ b)", "relative_intensity": 7, "raman_active": false, "kinetic_energy": "O 54%, Cu 24%, Se 22%"}, {"frequency_cm-1": 376, "symmetry": "Ag", "relative_intensity": null, "raman_active": true, "kinetic_energy": "O 95%", "motion": "bends SeO₃ groups"}, {"frequency_cm-1": 382, "symmetry": "Bg", "relative_intensity": null, "raman_active": true, "kinetic_energy": "O 83%", "motion": "stretches Cu–O"}, {"frequency_cm-1": 394, "symmetry": "Bu (⊥ b)", "relative_intensity": 0, "raman_active": false, "kinetic_energy": "O 91%", "motion": "stretches Cu–O"}, {"frequency_cm-1": 399, "symmetry": "Ag", "relative_intensity": null, "raman_active": true, "kinetic_energy": "O 95%", "motion": "stretches Cu–O"}, {"frequency_cm-1": 402, "symmetry": "Bg", "relative_intensity": null, "raman_active": true, "kinetic_energy": "O 92%", "motion": "bends SeO₃ groups"}, {"frequency_cm-1": 417, "symmetry": "Bg", "relative_intensity": null, "raman_active": true, "kinetic_energy": "O 90%", "motion": "stretches Cu–O"}, {"frequency_cm-1": 429, "symmetry": "Au (∥ b)", "relative_intensity": 0, "raman_active": false, "kinetic_energy": "O 75%, Cu 24%", "motion": "stretches Cu–O"}, {"frequency_cm-1": 438, "symmetry": "Ag", "relative_intensity": null, "raman_active": true, "kinetic_energy": "O 92%", "motion": "stretches Cu–O"}, {"frequency_cm-1": 438, "symmetry": "Bu (⊥ b)", "relative_intensity": 4, "raman_active": false, "kinetic_energy": "O 78%, Cu 22%", "motion": "stretches Cu–O"}, {"frequency_cm-1": 464, "symmetry": "Au (∥ b)", "relative_intensity": 2, "raman_active": false, "kinetic_energy": "O 83%, Cu 17%", "motion": "stretches Cu–O"}, {"frequency_cm-1": 470, "symmetry": "Au (∥ b)", "relative_intensity": 5, "raman_active": false, "kinetic_energy": "O 86%", "motion": "stretches Cu–O"}, {"frequency_cm-1": 473, "symmetry": "Bu (⊥ b)", "relative_intensity": 2, "raman_active": false, "kinetic_energy": "O 85%", "motion": "stretches Cu–O"}, {"frequency_cm-1": 477, "symmetry": "Ag", "relative_intensity": null, "raman_active": true, "kinetic_energy": "O 82%, Cu 18%", "motion": "stretches Cu–O"}, {"frequency_cm-1": 481, "symmetry": "Ag", "relative_intensity": null, "raman_active": true, "kinetic_energy": "O 96%", "motion": "stretches Cu–O"}, {"frequency_cm-1": 491, "symmetry": "Bg", "relative_intensity": null, "raman_active": true, "kinetic_energy": "O 87%", "motion": "stretches Cu–O"}, {"frequency_cm-1": 493, "symmetry": "Au (∥ b)", "relative_intensity": 68, "raman_active": false, "kinetic_energy": "O 82%, Cu 17%", "motion": "stretches Cu–O"}, {"frequency_cm-1": 500, "symmetry": "Bg", "relative_intensity": null, "raman_active": true, "kinetic_energy": "O 95%", "motion": "stretches Cu–O"}, {"frequency_cm-1": 511, "symmetry": "Bu (⊥ b)", "relative_intensity": 60, "raman_active": false, "kinetic_energy": "O 82%", "motion": "stretches Cu–O"}, {"frequency_cm-1": 517, "symmetry": "Au (∥ b)", "relative_intensity": 8, "raman_active": false, "kinetic_energy": "O 84%", "motion": "stretches Cu–O"}, {"frequency_cm-1": 532, "symmetry": "Bu (⊥ b)", "relative_intensity": 69, "raman_active": false, "kinetic_energy": "O 87%", "motion": "stretches Cu–O"}, {"frequency_cm-1": 542, "symmetry": "Au (∥ b)", "relative_intensity": 7, "raman_active": false, "kinetic_energy": "O 91%", "motion": "bends SeO₃ groups"}, {"frequency_cm-1": 546, "symmetry": "Bu (⊥ b)", "relative_intensity": 19, "raman_active": false, "kinetic_energy": "O 93%", "motion": "stretches Cu–O"}, {"frequency_cm-1": 546, "symmetry": "Ag", "relative_intensity": null, "raman_active": true, "kinetic_energy": "O 91%", "motion": "bends SeO₃ groups"}, {"frequency_cm-1": 551, "symmetry": "Bg", "relative_intensity": null, "raman_active": true, "kinetic_energy": "O 93%", "motion": "stretches Cu–O"}, {"frequency_cm-1": 671, "symmetry": "Bu (⊥ b)", "relative_intensity": 77, "raman_active": false, "kinetic_energy": "O 87%", "motion": "stretches Se–O antisymmetrically"}, {"frequency_cm-1": 674, "symmetry": "Bg", "relative_intensity": null, "raman_active": true, "kinetic_energy": "O 88%", "motion": "stretches Se–O antisymmetrically"}, {"frequency_cm-1": 676, "symmetry": "Ag", "relative_intensity": null, "raman_active": true, "kinetic_energy": "O 87%", "motion": "stretches Se–O antisymmetrically"}, {"frequency_cm-1": 711, "symmetry": "Au (∥ b)", "relative_intensity": 0, "raman_active": false, "kinetic_energy": "O 86%", "motion": "stretches Se–O antisymmetrically"}, {"frequency_cm-1": 713, "symmetry": "Au (∥ b)", "relative_intensity": 27, "raman_active": false, "kinetic_energy": "O 85%", "motion": "stretches Se–O antisymmetrically"}, {"frequency_cm-1": 721, "symmetry": "Bu (⊥ b)", "relative_intensity": 100, "raman_active": false, "kinetic_energy": "O 85%, Se 15%", "motion": "stretches Se–O antisymmetrically"}, {"frequency_cm-1": 735, "symmetry": "Ag", "relative_intensity": null, "raman_active": true, "kinetic_energy": "O 84%, Se 15%", "motion": "stretches Se–O antisymmetrically"}, {"frequency_cm-1": 751, "symmetry": "Bg", "relative_intensity": null, "raman_active": true, "kinetic_energy": "O 84%, Se 16%", "motion": "stretches Se–O antisymmetrically"}, {"frequency_cm-1": 793, "symmetry": "Ag", "relative_intensity": null, "raman_active": true, "kinetic_energy": "O 91%", "motion": "stretches Se–O symmetrically"}, {"frequency_cm-1": 797, "symmetry": "Au (∥ b)", "relative_intensity": 24, "raman_active": false, "kinetic_energy": "O 90%", "motion": "stretches Se–O symmetrically"}, {"frequency_cm-1": 797, "symmetry": "Bg", "relative_intensity": null, "raman_active": true, "kinetic_energy": "O 90%", "motion": "stretches Se–O symmetrically"}, {"frequency_cm-1": 802, "symmetry": "Bu (⊥ b)", "relative_intensity": 4, "raman_active": false, "kinetic_energy": "O 90%", "motion": "stretches Se–O symmetrically"}]}, "structure": {"cell": {"a": 6.98, "b": 5.97, "c": 10.757, "beta": 128.04}, "sites": [["Cu", "2a", 0, 0, 0], ["Cu", "2b", 0.5, 0, 0], ["Cu", "4e", 0.0063, 0.2039, 0.2582], ["Se", "4e", 0.3334, 0.5769, 0.0972], ["O", "4e", 0.0884, 0.5626, 0.8974], ["O", "4e", 0.1526, 0.0331, 0.8996], ["O", "4e", 0.2357, 0.7162, 0.6551], ["O", "4e", 0.4534, 0.2142, 0.4022]], "relaxed_in": "r²SCAN", "starting_structure": "a calculated one from the Materials Project"}, "ground_state": {"method": "r²SCAN", "program": "dft", "energy_above_hull_meV_per_atom": 0, "magnetic_order": "antiferromagnetic"}, "notes_on_the_results": {"notes": ["The Born charges, as means over directions and each element's atoms, are 1.80 for Cu, 2.74 for Se and −1.58 for O. A line's dipole needn't follow from the mean Born charges, since their principal values run from 0.57 to 2.57 for Cu, from 1.39 to 3.49 for Se and from −2.66 to −0.89 for O.", "The remaining notes are on the crystal's structure and ground state.", "Without a U, the gap in r²SCAN of a compound with moments on an open d shell can be several times too narrow."]}, "run_times": {"this_property": ["r²SCAN finite-difference Γ-point phonons with their ground state (28 atoms, 72 k-points, spin-polarised): 1.9 h on 16 vCPUs (AMD EPYC).", "r²SCAN single point with Berry-phase polarisation, 43 runs (28 atoms, 210 k-points, spin-polarised): 7.5 to 17 min each on 16 vCPUs, summing to 7.6 h.", "HSE06 single point (28 atoms, 24 k-points, spin-polarised): 85 s on 16 vCPUs (AMD EPYC).", "HSE06 DFPT permittivity and Born charges with their ground state (28 atoms, 24 k-points, spin-polarised): 48 min on 32 vCPUs (AMD EPYC).", "Together these used 179 vCPU-hours."]}}